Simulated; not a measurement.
{"formula": "Cu5Zn3", "space_group": "P4/mmm", "property": "electric field gradients and quadrupole couplings", "method": {"name": "r²SCAN", "program": "dft", "known_error": "In our tests on 74 crystals, 83 quadrupole couplings of various elements lay typically 10% from the measured ones, and within 25% four times in five, though small ones can be far off."}, "caution": "Some of these results are doubtful; see the notes after them.", "values": {"sites": null}, "structure": {"cell": {"a": 2.934, "c": 11.325}, "sites": [["Cu", "1a", 0, 0, 0], ["Cu", "2g", 0, 0, 0.2526], ["Cu", "2h", 0.5, 0.5, 0.3748], ["Zn", "1b", 0, 0, 0.5], ["Zn", "2h", 0.5, 0.5, 0.1288]], "relaxed_in": "r²SCAN", "starting_structure": "a calculated one from the Alexandria database"}, "ground_state": {"method": "r²SCAN", "program": "dft", "energy_above_hull_meV_per_atom": 15, "magnetic_order": "none"}, "notes_on_the_results": {"notes": ["The gradients are for atoms at rest. Vzz is the tensor's principal value of largest size, in 10²¹ V/m², and η its asymmetry. C_Q is the size of eQVzz/h, for ⁶³Cu, which has spin 3/2 and Q = −220 mb (Stone, IAEA, INDC(NDS)-0833, 2021). A site's number counts its element's sites in the structure's order. None is given as a value, since a gradient at Cu didn't settle.", "At Cu1, Vzz = −0.59 along c and η = 0, so ⁶³Cu has C_Q = 3.16 MHz and its NQR line at 1.58 MHz. A coarser mesh of k-points changes it by 16%.", "At Cu2, Vzz = +0.196 along c and η = 0, so ⁶³Cu has C_Q = 1.04 MHz and its NQR line at 0.522 MHz. A coarser mesh of k-points changes it by 11%.", "The gradient at Cu3 didn't settle, since its Vzz of about −0.12 changes by 0.05 on a coarser mesh of k-points.", "By Löwdin's projections, Cu1's d orbitals hold 9.82 electrons, and dxy + dx²−y² − (dxz + dyz)/2 − dz² is 0.00, with z along the axis of Vzz; Cu2's d orbitals hold 9.82 electrons, and dxy + dx²−y² − (dxz + dyz)/2 − dz² is 0.00, with z along the axis of Vzz. These counts move charge from anions to cations, so they compare only between sites with like neighbours, and to about 0.03 electron. A positive imbalance makes Vzz more positive, but uneven p orbitals, which aren't counted, often outweigh it.", "Vzz at other sites: Zn1 −0.58, Zn2 −0.25.", "At another element's site that isn't called unsure, a coarser mesh of k-points may change the gradient by up to a quarter, or by 0.04 × 10²¹ V/m² where it is small."]}, "run_times": {"this_property": ["r²SCAN single point with electric field gradients (8 atoms, 3,920 k-points): 29 s on 16 vCPUs (Intel Xeon).", "r²SCAN single point with electric field gradients (8 atoms, 1,800 k-points): 51 s on 4 vCPUs (Intel Xeon).", "r²SCAN single point (8 atoms, 864 k-points): 45 s on 4 vCPUs (Intel Xeon).", "Together these used 14 vCPU-minutes."]}}